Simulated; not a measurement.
{"formula": "Mn2FeWO6", "space_group": "P1", "property": "relaxed structure and formation energy", "method": {"name": "r²SCAN+U (U = 1.7 eV on Mn, 2.5 eV on Fe and 3 eV on W)", "program": "dft", "known_error": "On oxides and halides with a U in our tests, it missed measured formation enthalpies by 0.03 eV per atom and volumes by 1% on average. Its competing phases and elements may have used any of our builds. Put on one zero, their energies agreed within 0.13 meV per atom in nine of ten, but about one magnetic run in fifty ended in another state."}, "notes": ["A learned potential took the relaxation's first steps, and DFT finished it. No distortion of lower symmetry was looked for, except any that an order of spins or orbitals brings, so the crystal may be unstable against one.", "The values with spin–orbit coupling rest on a further run, with no atom moved and the spins started along c. All the others leave it out.", "The hull is built from a list of measured and predicted phases of these elements, in the same method. Most of those were relaxed by a learned potential and then loosely by DFT, which in a few left the potential's cell as it was.", "The energies of the metals with a U, and of O₂, F₂ and Cl₂, each have a shift that is fitted to measured formation enthalpies.", "A label such as Mn1 counts that element's sites, in the structure's order.", "The formation energy is relative to Mn's fitted energy, Fe's fitted energy, W's fitted energy and O₂'s fitted energy.", "Its gap is called direct or indirect in the zone of the magnetic cell, which is twice as large as the crystal's primitive cell and folds its bands.", "The formation energy isn't corrected for spin–orbit coupling.", "In our tests on oxides, the gap in r²SCAN with a U missed measured ones by 0.5 eV on average, and was about as often too wide as too narrow.", "With spin–orbit coupling a gap in r²SCAN+U is usually too narrow, so it needn't be nearer the real one than the gap without.", "r²SCAN+U can choose the wrong magnetic order, or give one to a crystal that really has none.", "With a U, an order of the d orbitals can distort a crystal far more than it really does."], "caution": "Some of these results are doubtful; see the notes after them.", "structure": {"cell": {"a": 5.286, "b": 5.292, "c": 5.53, "alpha": 117.43, "beta": 91.47, "gamma": 119.3}, "sites": [["Mn", "1a", 0, 0, 0], ["Mn", "1a", 0.4925, 0.9879, 0.4834], ["Fe", "1a", 0.7721, 0.546, 0.3276], ["W", "1a", 0.2813, 0.5623, 0.8448], ["O", "1a", 0.0815, 0.7247, 0.1225], ["O", "1a", 0.1635, 0.7041, 0.6335], ["O", "1a", 0.399, 0.4705, 0.1296], ["O", "1a", 0.5326, 0.4598, 0.6458], ["O", "1a", 0.6447, 0.0334, 0.1155], ["O", "1a", 0.9291, 0.1088, 0.6478]], "relaxed_in": "r²SCAN+U (U = 1.7 eV on Mn, 2.5 eV on Fe and 3 eV on W)", "before_relaxation": {"source": "a calculated one from the Materials Project", "space_group": "R3", "cell": {"a": 5.352, "c": 14.243}, "sites": [["Mn", "3a", 0, 0, 0], ["Mn", "3a", 0, 0, 0.4981], ["Fe", "3a", 0, 0, 0.718], ["W", "3a", 0, 0, 0.2117], ["O", "9b", 0.0043, 0.3832, 0.95], ["O", "9b", 0.0596, 0.6977, 0.789]]}}, "values": {"formation_energy_eV_per_atom": -2.009, "energy_above_hull_meV_per_atom": 33, "band_gap_eV": 1.77, "gap_is_direct": false, "least_direct_gap_eV": 1.79, "density_g_per_cm3": 6.53, "volume_Å3_per_atom": 11.33, "magnetic_order": "antiferromagnetic", "kind_of_order_is_decided_in_this_method": true, "net_moment_μB_per_formula_unit": 0.0, "band_gap_with_spin_orbit_eV": 1.66, "dimensions_of_bonding": 3, "is_polar": true, "nearest_neighbours_Å": {"W–O": 1.87, "Fe–O": 1.99, "Mn–O": 2.06}, "neighbours": {"Mn1": "6 O (3 at 2.06 to 2.07 and 3 at 2.34 to 2.41 Å) [MnO₆ octahedron, uneven bonds, angles 73 to 114°]", "Mn2": "6 O at 2.12 to 2.29 Å [MnO₆ octahedron, angles 71 to 111°]", "Fe": "6 O at 1.99 to 2.31 Å [FeO₆ octahedron, uneven bonds, angles 82 to 102°]", "W": "6 O at 1.87 to 2.01 Å [WO₆ octahedron, angles 82 to 98°]", "O1, O2, O3 and O5": "1 W at 1.88 to 2.01 Å, 2 Mn at 2.06 to 2.41 Å and 1 Fe at 1.99 to 2.16 Å", "O4": "1 W at 1.87 Å, 2 Mn at 2.12 and 2.41 Å and 1 Fe at 2.28 Å", "O6": "1 W at 1.88 Å, 2 Mn at 2.12 and 2.34 Å and 1 Fe at 2.31 Å"}, "shortest_distances_of_other_pairs_Å": {"Mn–W": 2.97, "Mn–Fe": 3.12, "Mn–Mn": 3.73, "Fe–W": 3.73}, "lowest_mixture_of_other_formulas": [{"formula": "MnWO4", "space_group": "P2/c", "share_of_atoms": 0.6, "formation_energy_eV_per_atom": -2.255, "structure_is_from": "the Materials Project"}, {"formula": "MnFe2O4", "space_group": "Fd-3m", "share_of_atoms": 0.233, "formation_energy_eV_per_atom": -1.826}, {"formula": "MnO", "space_group": "Fm-3m", "share_of_atoms": 0.133, "formation_energy_eV_per_atom": -1.97, "structure_is_from": "the Materials Project"}, {"formula": "Fe", "share_of_atoms": 0.033}], "energy_above_that_mixture_meV_per_atom": 33}, "measured": ["The measured magnetic order is antiferromagnetic, at low temperature, for the crystal whose published structure has space group R3 (Li et al., Advanced Materials, 2015).", "The measured Néel temperature is about 75 K, for the crystal whose published structure has space group R3 (Li et al., Advanced Materials, 2015).", "A real order can be non-collinear, or repeat over a longer distance than any of the few arrangements that are calculated."], "notes_on_the_results": {"notes": ["The crystal's relaxation began in space group R3 with 10 atoms in the primitive cell, and didn't keep that symmetry.", "Through its 6 O, Mn1 shares a face with 1 Fe, edges with 3 W, and corners with 6 Mn (Mn–O–Mn 118 to 124°) and 3 Fe. Through its 6 O, Mn2 shares a face with 1 W, edges with 3 Fe, and corners with 6 Mn (Mn–O–Mn 118 to 124°) and 3 W. Through its 6 O, Fe shares a face with 1 Mn, edges with 3 Mn, and corners with 3 Mn and 6 W. Through its 6 O, W shares a face with 1 Mn, edges with 3 Mn, and corners with 3 Mn and 6 Fe.", "No other structure of this formula was found to lie lower.", "The lowest calculated mixture of competing phases rests on the fitted energy of Fe, with which that metal's compounds are usually off by 0.1 eV for each of its atoms, and seldom by over 0.3. Alloys and other metal-rich compounds of Fe are left out in r²SCAN+U, and one of them might lower the mixture.", "Occupations of the d shells' natural orbitals, out of 1 for each spin, with U = 2.5 eV on Fe and 1.7 eV on Mn and 3 eV on W: Mn2, majority 1.00 × 2, 0.99, 0.98 × 2 and minority 0.09, 0.08, 0.04, 0.03 × 2; Mn1, majority 1.00 × 2, 0.99 × 3 and minority 0.09 × 2, 0.04 × 2, 0.03; Fe, majority 1.00 × 3, 0.99, 0.98 and minority 0.97, 0.13, 0.08, 0.04 × 2; W, majority 0.40, 0.39, 0.36, 0.35 × 2 and minority 0.39 × 2, 0.33, 0.32 × 2.", "The electrons with a U may settle in several states, and this is the lowest that a search found in this cell. The orbitals with a U have less symmetry than the starting structure, and the atoms were free to follow."]}, "run_times": {"relaxation_and_ground_state": ["r²SCAN+U single point (10 atoms, 98 k-points, spin-polarised): 26 s on 4 vCPUs (AMD EPYC).", "r²SCAN+U search for the lowest filling of the orbitals, 3 runs (spin-polarised, light settings): from 2.8 min (20 atoms, 12 k-points) to 7.8 min (10 atoms, 3×3×3 k-mesh) on 4 vCPUs, summing to 16 min.", "r²SCAN+U single point, 15 runs (spin-polarised): from 23 s (20 atoms, 24 k-points, light settings) to 2.4 min (10 atoms, 98 k-points) on 4 vCPUs, summing to 14 min.", "r²SCAN+U single point, 30 runs (spin-polarised): from 13 s (20 atoms, 40 k-points, light settings) to 48 s (20 atoms, 196 k-points) on 16 vCPUs (AMD EPYC), summing to 8.8 min.", "r²SCAN+U relaxation, 6 runs (spin-polarised): from 17 s (10 atoms, 100 k-points, 3 steps) to 41 s (10 atoms, 98 k-points, 13 steps) on 16 vCPUs (AMD EPYC), summing to 3.1 min.", "r²SCAN+U single point with band energies, 3 runs (20 atoms, spin-polarised): from 16 s (32 k-points, bands at 13 k-points) to 58 s (196 k-points, bands at 134 k-points) on 16 vCPUs (AMD EPYC), summing to 1.7 min.", "r²SCAN+U+SOC single point with band energies, 2 runs (20 atoms, 32 k-points): 91 s (bands at 13 k-points) and 13 min (with a search for the band edges over many further k-points) on 16 vCPUs (AMD EPYC).", "Together these used 9.6 vCPU-hours."]}}